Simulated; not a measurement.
{"formula": "CsZnVP6O18", "space_group": "P1", "property": "band gap and magnetic moments under pressure", "method": {"name": "r²SCAN+U (U = 1 eV on V), from cells of slightly less and more volume with the shape and atoms relaxed, at 0 K", "program": "dft", "known_error": "In our tests of r²SCAN on nine mostly stiff crystals without moments, the gap's dE/d ln V was on average 1.0 eV from the measured one and its dE/dP 7 meV per GPa, though a soft crystal's error per GPa can be many times that, and those tests say nothing of a magnet's slopes."}, "notes": ["The remaining notes are on the crystal's structure and ground state.", "In our tests on oxides, the gap in r²SCAN with a U missed measured ones by 0.5 eV on average, and was about as often too wide as too narrow.", "r²SCAN+U can choose the wrong magnetic order, or give one to a crystal that really has none."], "caution": "Some of these results are doubtful; see the notes after them.", "structure": {"cell": {"a": 6.338, "b": 8.385, "c": 8.45, "alpha": 104.52, "beta": 106.38, "gamma": 101.29}, "sites": [["Cs", "1a", -0.034, 0.0062, 0.0013], ["Zn", "1a", 0.436, 0.8234, 0.2534], ["V", "1a", 0.475, 0.281, 0.8276], ["P", "1a", 0.3359, 0.6424, 0.8442], ["P", "1a", 0.3663, 0.8751, 0.6307], ["P", "1a", 0.5403, 0.2319, 0.4459], ["P", "1a", 0.5681, 0.4656, 0.2325], ["P", "1a", 0.9589, 0.3295, 0.7469], ["P", "1a", 0.9471, 0.776, 0.3238], ["O", "1a", 0.0739, 0.5221, 0.764], ["O", "1a", 0.1034, 0.8512, 0.5278], ["O", "1a", 0.0927, 0.7675, 0.2139], ["O", "1a", 0.1366, 0.2365, 0.7808], ["O", "1a", 0.3556, 0.7039, 0.6837], ["O", "1a", 0.4414, 0.0281, 0.7927], ["O", "1a", 0.399, 0.5633, 0.2012], ["O", "1a", 0.3584, 0.7928, -0.0098], ["O", "1a", 0.4178, 0.2477, 0.5748], ["O", "1a", 0.4464, 0.08, 0.2868], ["O", "1a", 0.4961, 0.5338, 0.8703], ["O", "1a", 0.5514, 0.3158, 0.0824], ["O", "1a", 0.5106, 0.8741, 0.5202], ["O", "1a", 0.5551, 0.4019, 0.3936], ["O", "1a", 0.8114, 0.3264, 0.8567], ["O", "1a", 0.7775, 0.8743, 0.2925], ["O", "1a", 0.8267, 0.5844, 0.313], ["O", "1a", 0.8055, 0.2517, 0.5456]], "relaxed_in": "r²SCAN+U (U = 1 eV on V)", "starting_structure": "a calculated one from the Materials Project"}, "values": {"gap_slope_with_pressure_meV_per_GPa": 12.2, "gap_slope_with_log_volume_eV": -0.47, "least_direct_gap_slope_with_log_volume_eV": -0.37, "log_moment_slope_with_log_volume": 0.05, "hydrostatic_bulk_modulus_GPa": 38.4}, "ground_state": {"method": "r²SCAN+U", "program": "dft", "energy_above_hull_meV_per_atom": 0, "band_gap_eV": 1.76, "magnetic_order": "ferromagnetic", "kind_of_order_is_decided_in_this_method": false}, "notes_on_the_results": {"notes": ["With 2% less and more volume (steps of 0.02 in ln V), and the shape and atoms relaxed, in the same magnetic order, the pressure changes by +0.81 and −0.73 GPa, which is a bulk modulus of 38.4 GPa. Each 1% of volume changes a by 0.27%, b by 0.40% and c by 0.25%, and the angles too.", "The r²SCAN+U gap changes by +8 meV when squeezed and by −10 meV when stretched, so dE/d ln V is −0.47 eV and dE/dP is 12.2 meV per GPa.", "The least direct gap changes by +6 meV when squeezed and by −9 meV when stretched, so its dE/d ln V is −0.37 eV and its dE/dP is 9.6 meV per GPa.", "The integral of the spin density's size, which is 0.08 μB per atom, changes by −0.07% when squeezed and by +0.12% when stretched, so d ln m/d ln V is 0.05. The net moment doesn't change.", "A slope of under 1 eV in the volume is within the method's error, so even its sign is unsure.", "The remaining notes are on the crystal's structure and ground state.", "The magnetic order is undecided, since the lowest states are too close to rank with confidence."]}, "run_times": {"this_property": ["r²SCAN+U relaxation in a fixed cell, 11 runs (27 atoms, 96 k-points, spin-polarised): from 2.8 min (6 steps) to 12 min (7 steps) on 16 vCPUs, summing to 74 min.", "r²SCAN+U single point with band energies, 3 runs (27 atoms, 96 k-points, bands at 79 k-points, spin-polarised): 84 s to 4.1 min each on 16 vCPUs, summing to 8.0 min.", "Together these used 22 vCPU-hours."]}}